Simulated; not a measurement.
{"formula": "TiIrZn", "space_group": "Cmcm", "property": "relaxed structure and formation energy", "method": {"name": "r²SCAN", "program": "dft", "known_error": "On alloys and other crystals with few anions or none in our tests, it missed measured formation enthalpies by 0.05 eV per atom and volumes by 1.5% on average. Its competing phases and elements may have used any of our builds. Put on one zero, their energies agreed within 0.13 meV per atom in nine of ten, but about one magnetic run in fifty ended in another state."}, "notes": ["A learned potential took the relaxation's first steps, and DFT finished it. No distortion of lower symmetry was looked for, except any that an order of spins or orbitals brings, so the crystal may be unstable against one.", "The values with spin–orbit coupling rest on a further run, with no atom moved. All the others leave it out.", "The hull is built from a list of measured and predicted phases of these elements, in the same method. Most of those were relaxed by a learned potential and then loosely by DFT, which in a few left the potential's cell as it was.", "In our tests the cohesive energies of 22 transition metals missed by 0.4 eV per atom on average, and a compound carries its elements' errors in proportion.", "The states at the Fermi level are averaged over about 0.1 eV.", "The formation energy is relative to ω-Ti (lower in r²SCAN than its usual form), fcc Ir and hcp Zn."], "values": {"formation_energy_eV_per_atom": -0.693, "energy_above_hull_meV_per_atom": 14, "cohesive_energy_eV_per_atom": 5.12, "band_gap_eV": 0.0, "states_at_fermi_level_per_eV_per_atom": 0.38, "unenhanced_sommerfeld_coefficient_mJ_per_K2_per_mol_of_atoms": 0.89, "density_g_per_cm3": 11.21, "volume_Å3_per_atom": 15.08, "magnetic_order": "none", "formation_energy_with_spin_orbit_eV_per_atom": -0.687, "band_gap_with_spin_orbit_eV": 0.0, "states_at_fermi_level_with_spin_orbit_per_eV_per_atom": 0.4, "dimensions_of_bonding": 3, "is_polar": false, "nearest_neighbours_Å": {"Zn–Zn": 2.5, "Ti–Ir": 2.6}, "neighbours": {"Ti": "5 Ir (2 at 2.60, 2 at 2.68 and 1 at 2.79 Å), 6 Zn (2 at 2.76 and 4 at 3.07 Å) and 4 Ti at 3.31 Å", "Ir": "5 Ti (2 at 2.60, 2 at 2.68 and 1 at 2.79 Å), 4 Zn at 2.60 Å and 2 Ir at 3.10 Å", "Zn": "2 Zn at 2.50 Å, 4 Ir at 2.60 Å and 6 Ti (2 at 2.76 and 4 at 3.07 Å)"}, "lowest_mixture_of_other_formulas": [{"formula": "TiIrZn2", "space_group": "Pmmn", "share_of_atoms": 0.667, "formation_energy_eV_per_atom": -0.534, "structure_is_from": "Alexandria"}, {"formula": "TiIr", "space_group": "Cmmm", "share_of_atoms": 0.333, "formation_energy_eV_per_atom": -0.957, "structure_is_from": "OQMD"}], "energy_above_that_mixture_meV_per_atom": -19}, "structure": {"cell": {"a": 4.174, "b": 8.669, "c": 5.001}, "sites": [["Ti", "4c", 0, 0.2841, 0.25], ["Ir", "4c", 0, 0.6058, 0.25], ["Zn", "4a", 0, 0, 0]], "relaxed_in": "r²SCAN", "before_relaxation": {"source": "a calculated one from the Alexandria database", "space_group": "Cmcm", "cell": {"a": 4.229, "b": 8.654, "c": 5.051}, "sites": [["Ti", "4c", 0, 0.2846, 0.25], ["Ir", "4c", 0, 0.6072, 0.25], ["Zn", "4a", 0, 0, 0]]}}, "notes_on_the_results": {"notes": ["The crystal lies 14 meV per atom above another structure of this formula, one from OQMD in space group P-3m1. That structure has a formation energy of −0.708 eV per atom and 14.5 Å³ per atom, and is listed with 6 atoms in its primitive cell. On its own mesh of k-points, that structure's gap is zero in r²SCAN.", "No lower state came from starting with parallel or opposed spins."]}, "run_times": {"relaxation_and_ground_state": ["The learned potential PET-MAD, first guess at the structure, which DFT may not use (6 atoms): 14 s on 4 vCPUs (AMD EPYC).", "r²SCAN single point, 9 runs: from 8 s (6 atoms, 384 k-points, light settings) to 29 s (12 atoms, 192 k-points, spin-polarised, light settings) on 4 vCPUs, summing to 2.5 min.", "r²SCAN single point, 2 runs (12 atoms, 192 k-points, spin-polarised, light settings): 10 to 12 s each on 16 vCPUs (AMD EPYC).", "r²SCAN relaxation (6 atoms, 480 k-points, 6 steps): 14 s on 4 vCPUs (AMD EPYC).", "r²SCAN relaxation (6 atoms, 960 k-points, 5 steps): 10 s on 16 vCPUs (AMD EPYC).", "r²SCAN single point with band energies (6 atoms, 480 k-points, bands at 394 k-points): 8 s on 16 vCPUs (Intel Xeon).", "r²SCAN single point with density of states (6 atoms, 300 k-points, 2,400-point k-mesh for the density of states): 21 s on 4 vCPUs (Intel Xeon).", "r²SCAN+SOC single point with density of states (6 atoms, 300 k-points, 2,400-point k-mesh for the density of states): 18 s on 16 vCPUs (AMD EPYC).", "Together these used 29 vCPU-minutes."]}}